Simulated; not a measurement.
{"formula": "CuGaOS", "space_group": "P2_1/c", "property": "band gap under pressure", "method": {"name": "r²SCAN, from cells of slightly less and more volume with the shape and atoms relaxed, at 0 K", "program": "dft", "known_error": "In our tests of r²SCAN on nine mostly stiff crystals without moments, the gap's dE/d ln V was on average 1.0 eV from the measured one and its dE/dP 7 meV per GPa, though a soft crystal's error per GPa can be many times that."}, "notes": ["The remaining notes are on the crystal's structure and ground state.", "r²SCAN puts Cu's and Ag's filled d levels too high, so such a compound's gap is typically 0.6 to 1.1 eV too narrow, and can close."], "caution": "Some of these results are doubtful; see the notes after them.", "structure": {"cell": {"a": 8.685, "b": 5.255, "c": 5.884, "beta": 86.36}, "sites": [["Cu", "4e", 0.0231, 0.2452, 0.4938], ["Ga", "4e", 0.3911, 0.0846, 0.6725], ["O", "4e", 0.468, 0.1907, 0.3785], ["S", "4e", 0.1461, 0.5139, 0.2384]], "relaxed_in": "r²SCAN", "starting_structure": "a calculated one from the Open Quantum Materials Database"}, "values": {"gap_slope_with_pressure_meV_per_GPa": 115, "gap_slope_with_log_volume_eV": -7.39, "least_direct_gap_slope_with_log_volume_eV": -7.79, "hydrostatic_bulk_modulus_GPa": 64.0}, "ground_state": {"method": "r²SCAN", "program": "dft", "energy_above_hull_meV_per_atom": 90, "band_gap_eV": 0.44, "magnetic_order": "none"}, "notes_on_the_results": {"notes": ["With 2% less and more volume (steps of 0.02 in ln V), and the shape and atoms relaxed, the pressure changes by +1.25 and −1.31 GPa, which is a bulk modulus of 64.0 GPa. Each 1% of volume changes a by 0.06%, b by 0.78% and c by 0.18%, and the angles too.", "The r²SCAN gap changes by +145 meV when squeezed and by −150 meV when stretched, so dE/d ln V is −7.39 eV and dE/dP is 115.4 meV per GPa.", "The least direct gap changes by +162 meV when squeezed and by −150 meV when stretched, so its dE/d ln V is −7.79 eV and its dE/dP is 121.7 meV per GPa.", "Its elastic constants didn't settle whether the structure is mechanically stable, and these results are for it with its symmetry kept."]}, "run_times": {"this_property": ["r²SCAN relaxation in a fixed cell, 9 runs (16 atoms, 150 k-points): from 18 s (3 steps) to 29 s (4 steps) on 16 vCPUs, summing to 3.3 min.", "r²SCAN single point with band energies, 3 runs (16 atoms, 90 k-points): from 10 s to 13 s (both of those: bands at 59 k-points) on 16 vCPUs (AMD EPYC), summing to 36 s.", "Together these used 62 vCPU-minutes."]}}